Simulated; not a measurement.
{"film": "amorphous InGaZnO₄ (cooled at 270 K/ps)", "defect": "an oxygen vacancy", "method": "Plane-wave PAW DFT in VASP 6.6.1, with the potentials In_d, Ga_d_GW, Zn, O and H, at 450 eV, in a periodic amorphous cell of about 72 metal atoms, made self-consistent at the one k-point (¼, ¼, ¼). Each run begins with a rough one in PBEsol, which in a charged cell gives a BRMIX warning, as it starts from neutral atoms. Every run is a single point at a structure that r²SCAN relaxed in our DFT code, in a cell that a learned potential had quenched. A defect's structure is a minimum from a search about one site. It needn't be the lowest there, nor its charge the stable one. The cell has one defect for about 100 O, and a uniform background cancels any charge. Its O are matched to the perfect film's by the least movement, which also names any vacant site, and a distance from the defect is from the nearest of that site and its H. r²SCAN and LAK are meta-GGAs, and HSE06 is a screened hybrid. A quadrupole coupling, as NMR sees it, is C_Q = eQV_zz/h, where V_zz is the largest principal value in size of the electric field gradient at the nucleus, with the atoms at rest and no spin. η is that tensor's asymmetry, from 0 to 1, and near 1 the sign of C_Q means little. Q is 2.85783 for ²H, −25.58 for ¹⁷O, 772 for ¹¹⁵In, 107 for ⁷¹Ga and 122 for ⁶⁷Zn, in mb (Pyykkö, Mol. Phys. 116, 1328, 2018), the last good to 8%. The cores are frozen, so their polarisation is left out. The atoms described are any H, any hydroxyl's O, the nearest metal to any H on metal and, where electrons are trapped, the nearby metal or pair of metals whose spheres gain most s electrons in r²SCAN. Beside an H, those must also match the metals that hold the electrons in our DFT code. If that leaves no O or no metal, the most changed one is added, which is that within 4 Å whose 1s level the defect moves most, up or down. In, Ga and Zn count as bonded to O within 2.65, 2.35 and 2.5 Å, and to H within 2.45, 2.2 and 2.25, and H to O within 1.3.", "film's_making": "The film is modelled by 8 cubic, periodic and stoichiometric cells of 168 atoms, with no surface and no hydrogen of their own. A learned potential cooled each from a melt, at 270 K/ps from 1,900 to 700 K, at no pressure. r²SCAN relaxed the cells to zero pressure, though a cube keeps a shear stress of about 1 GPa, and aged them: it put a vacancy (neutral, and +2) or a proton at each O, or a hydride beside each metal atom, relaxed, undid that and relaxed again, and kept any form that was over 0.04 eV lower with no O–O or metal–metal bond. A wider search can still find lower ones. A sputtered or ALD film isn't made so, and its structure may differ.", "known_errors": "Against PySCF's r²SCAN with all electrons in 11 small molecules, the gradients at In, Ga and Zn were on average 10 to 12% too small with the usual potentials, and 2 to 4% with semicore ones, which free the next s and p shells. With either they were about 4% too small at O, and 3% too large at H. In four cells of amorphous InGaZnO₄, semicore potentials raised In's by 10%, Ga's by 9% and Zn's by 4%. No value here is corrected for that. In five defects' cells with the usual potentials, a cutoff of 600 eV or four k-points moved an element's in r²SCAN by under 1% on average. No larger cell was tried, and no second code has repeated a film.", "lab_check": "Against seven measured couplings of Zn, Ga and O in crystalline oxides and hydroxides, r²SCAN's median miss was 20%, which misses our bar of 15%, LAK's 20% and HSE06's 18%. r²SCAN's were 20 to 26% too small at three Ga, 43% at the one Zn, and up to 17% too large at three O. With semicore potentials, which we tried afterwards, its median miss was 18%. We found none at In or H, or in a film.", "series": "Quadrupole couplings: oxygen vacancies in amorphous InGaZnO₄ (cooled at 270 K/ps)", "cell": {"name": "cell 4, site 84", "atoms_with_no_defect": "In24 Ga24 Zn24 O96", "side_Å": 12.87, "film's_density_g/cm³": 5.75}, "charge": "0", "metals_about_the_vacant_site_in_the_perfect_film": "InGa2Zn", "atoms_within_4_Å_of_the_defect_or_described_below,_by_their_numbers_in_this_cell,_xyz_in_Å": "the vacant site: 0.00 0.00 0.00; Ga 37: 0.74 1.33 0.04; Zn 51: -0.08 -0.55 -1.64; O 89: -0.69 2.01 1.02; Ga 34: -1.98 0.70 1.07; In 20: 2.03 -1.13 0.96; O 110: 1.90 -1.32 -1.11; O 116: 1.90 0.85 1.53; O 155: -2.61 0.19 -0.59; O 78: -1.50 -0.35 2.56; O 136: 1.84 2.47 -0.96; O 102: -1.37 -2.07 -2.07; O 127: 0.93 -2.23 2.24; O 128: -0.14 0.62 -3.29; In 19: -2.86 -1.96 -0.51; O 83: -1.67 -2.97 1.11; Zn 70: 1.35 2.07 -2.81; Zn 56: 3.50 -0.32 -1.74", "about_this_form": ["In r²SCAN this form's highest filled level lies 0.3 to 0.7 eV under the conduction edge. "], "nuclei": [{"nucleus": "¹⁷O of atom 136", "is": "the most changed O within 4 Å", "neighbours_(and_how_many_O_each_metal_has)": "Ga at 1.86 Å (5 O), Ga at 1.87 Å (3 O), Zn at 1.95 Å (5 O)", "from_the_defect_Å": 3.23, "in_the_perfect_film": "Ga at 1.81 Å (4 O), Ga at 1.88 Å (5 O), Zn at 1.97 Å (5 O)", "moved_from_there_Å": 0.18, "in_the_perfect_film_in_r²SCAN": {"C_Q_MHz": 5.61, "η": 0.58}, "C_Q_MHz": {"r²SCAN": 5.34, "LAK": 4.95, "HSE06": 5.54}, "η": {"r²SCAN": 0.9, "LAK": 0.93, "HSE06": 0.88}}, {"nucleus": "⁷¹Ga of atom 37", "is": "a metal with a share of the trapped electrons", "neighbours": "O at 1.86, 1.87 and 1.95 Å; nearest metal Zn at 2.64 Å", "from_the_defect_Å": 1.52, "in_the_perfect_film": "O at 1.80, 1.81, 1.87 and 1.95 Å; nearest metal Ga at 2.83 Å", "moved_from_there_Å": 0.51, "s_electrons_gained_in_r²SCAN": 0.1, "in_the_perfect_film_in_r²SCAN": {"C_Q_MHz": 26.7, "η": 0.78}, "C_Q_MHz": {"r²SCAN": 16.8, "LAK": 17.8, "HSE06": 17.7}, "η": {"r²SCAN": 0.23, "LAK": 0.17, "HSE06": 0.2}}, {"nucleus": "⁶⁷Zn of atom 51", "is": "a metal with a share of the trapped electrons", "neighbours": "O at 2.02, 2.04 and 2.19 Å; nearest metal Ga at 2.64 Å", "from_the_defect_Å": 1.73, "in_the_perfect_film": "O at 1.97, 1.98, 2.01 and 2.06 Å; nearest metal In at 3.23 Å", "moved_from_there_Å": 0.32, "s_electrons_gained_in_r²SCAN": 0.05, "in_the_perfect_film_in_r²SCAN": {"C_Q_MHz": 17.1, "η": 0.38}, "C_Q_MHz": {"r²SCAN": 19.0, "LAK": 19.4, "HSE06": 19.5}, "η": {"r²SCAN": 0.45, "LAK": 0.51, "HSE06": 0.52}}], "other_atoms_within_4_Å": {"columns": "the atom (and its neighbours), its distance from the defect in Å, C_Q in MHz in the perfect film in r²SCAN, the same here in r²SCAN, LAK and HSE06, and η here in r²SCAN", "rows": ["O 89 (InGa2) 2.35 4.48 5.65 5.19 5.86 0.30", "Ga 34 (4 O, was 5 O) 2.35 9.4 13.5 13.5 13.8 0.69", "In 20 (4 O, was 5 O) 2.51 -197 175 173 185 0.75", "O 110 (In2Zn2) 2.57 -1.21 -1.66 -1.69 -1.77 0.65", "O 116 (InGa2) 2.58 5.08 5.39 4.98 5.59 0.78", "O 155 (InGa2) 2.68 5.29 -5.29 -5.13 -5.40 0.75", "O 78 (Ga2Zn) 2.99 5.73 5.38 5.08 5.52 0.90", "O 102 (In2Zn2) 3.23 -1.91 -2.28 -2.13 -2.30 0.90", "O 127 (In2Ga) 3.30 4.90 5.21 4.84 5.44 0.30", "O 128 (InGaZn2) 3.35 -2.68 2.83 2.74 2.91 0.55", "In 19 (6 O) 3.50 153 137 134 147 0.58", "O 83 (InGa2Zn) 3.58 -2.07 -2.26 -2.12 -2.41 0.07", "Zn 70 (5 O) 3.74 -21.7 23.4 23.8 23.5 0.88", "Zn 56 (4 O) 3.92 -12.2 -13.0 -13.3 -13.4 0.32"]}, "run_times": ["r²SCAN ground state, with core levels and field gradients, in VASP, 2 runs (167 to 168 atoms): 773 to 898 s each on 16 vCPUs (Intel Xeon).", "LAK ground state, with core levels and field gradients, in VASP (167 atoms): 838 s on 16 vCPUs (AMD EPYC).", "HSE06 ground state, with core levels and field gradients, in VASP (167 atoms): 3,108 s on 16 vCPUs (AMD EPYC)."]}